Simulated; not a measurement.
{"formula": "CuIrS4", "space_group": "P2_1/c", "property": "relaxed structure and formation energy", "method": {"name": "r²SCAN", "program": "dft", "known_error": "On compounds other than oxides and halides in our tests, it missed measured formation enthalpies by 0.06 eV per atom and volumes by 1.6% on average. Its competing phases and elements may have used any of our builds. Put on one zero, their energies agreed within 0.13 meV per atom in nine of ten, but about one magnetic run in fifty ended in another state."}, "notes": ["A learned potential took the relaxation's first steps, and DFT finished it. No distortion of lower symmetry was looked for, except any that an order of spins or orbitals brings, so the crystal may be unstable against one.", "The values with spin–orbit coupling rest on a further run, with no atom moved. All the others leave it out.", "The hull is built from a list of measured and predicted phases of these elements, in the same method. Most of those were relaxed by a learned potential and then loosely by DFT, which in a few left the potential's cell as it was.", "In our tests the cohesive energies of 22 transition metals missed by 0.4 eV per atom on average, and a compound carries its elements' errors in proportion.", "A label such as S1 counts that element's sites, in the structure's order.", "The formation energy is relative to fcc Cu, fcc Ir and orthorhombic S₈.", "Our list of phases has no other structure of this formula, so none was compared.", "r²SCAN puts Cu's and Ag's filled d levels too high, so such a compound's gap is typically 0.6 to 1.1 eV too narrow, and can close."], "caution": "Some of these results are doubtful; see the notes after them.", "structure": {"cell": {"a": 5.797, "b": 5.716, "c": 5.707, "beta": 91}, "sites": [["Cu", "2a", 0, 0, 0], ["Ir", "2d", 0.5, 0, 0.5], ["S", "4e", 0.1094, 0.1009, 0.3954], ["S", "4e", 0.397, 0.6158, 0.3833]], "relaxed_in": "r²SCAN", "before_relaxation": {"source": "a calculated one from the Alexandria database", "space_group": "P2_1/c", "cell": {"a": 5.837, "b": 5.748, "c": 5.738, "beta": 91.2}, "sites": [["Cu", "2a", 0, 0, 0], ["Ir", "2d", 0.5, 0, 0.5], ["S", "4e", 0.1089, 0.1012, 0.3959], ["S", "4e", 0.3974, 0.6158, 0.3829]]}}, "values": {"formation_energy_eV_per_atom": -0.336, "energy_above_hull_meV_per_atom": 55, "cohesive_energy_eV_per_atom": 4.14, "band_gap_eV": 0.0, "states_at_fermi_level_per_eV_per_atom": 0.2, "unenhanced_sommerfeld_coefficient_mJ_per_K2_per_mol_of_atoms": 0.47, "density_g_per_cm3": 6.75, "volume_Å3_per_atom": 15.76, "magnetic_order": "none", "formation_energy_with_spin_orbit_eV_per_atom": -0.334, "band_gap_with_spin_orbit_eV": 0.0, "states_at_fermi_level_with_spin_orbit_per_eV_per_atom": 0.19, "dimensions_of_bonding": 3, "is_polar": false, "nearest_neighbours_Å": {"S–S": 2.1, "Ir–S": 2.37, "Cu–S": 2.4}, "neighbours": {"Cu": "6 S (2 at 2.40, 2 at 2.44 and 2 at 2.50 Å) [CuS₆ octahedron, angles 85 to 95°]", "Ir": "6 S (4 at 2.37 and 2 at 2.40 Å) [IrS₆ octahedron, angles 85 to 95°]", "S1": "1 S at 2.10 Å, 1 Ir at 2.40 Å and 2 Cu at 2.40 and 2.44 Å", "S2": "1 S at 2.21 Å, 2 Ir at 2.37 Å and 1 Cu at 2.50 Å"}, "lowest_mixture_of_other_formulas": [{"formula": "CuIrS3", "space_group": "Cmc2_1", "share_of_atoms": 0.833, "formation_energy_eV_per_atom": -0.469, "structure_is_from": "our own calculations"}, {"formula": "S", "share_of_atoms": 0.167}], "energy_above_that_mixture_meV_per_atom": 55}, "notes_on_the_results": {"notes": ["The states at the Fermi level are averaged over about 0.1 eV. Its bands overlap so little that this average may be what gives it most of them, so they and the Sommerfeld coefficient are only rough.", "Through its 6 S, Cu shares corners with 4 Cu (Cu–S–Cu 113°) and 8 Ir. Through its 6 S, Ir shares corners with 8 Cu and 4 Ir (Ir–S–Ir 117°).", "No lower state came from starting with parallel spins.", "It has no gap, as the valence and conduction bands overlap, by at least 0.18 eV.", "With spin–orbit coupling it has no gap, as the valence and conduction bands overlap by at least 0.12 eV. Without it there is none, as they overlap by at least 0.18 eV. The two overlaps come from different k-points, so a change in them needn't all be the coupling's."]}, "run_times": {"relaxation_and_ground_state": ["The learned potential PET-MAD, first guess at the structure, which DFT may not use (12 atoms): 9 s on 4 vCPUs (AMD EPYC).", "r²SCAN single point, 2 runs (12 atoms): 10 s (180 k-points, light settings) and 13 s (48 k-points, spin-polarised) on 4 vCPUs (AMD EPYC).", "r²SCAN single point, 3 runs (12 atoms): from 7 s (180 k-points, spin-polarised, light settings) to 10 s (432 k-points) on 16 vCPUs (AMD EPYC), summing to 25 s.", "r²SCAN relaxation (12 atoms, 200 k-points, 6 steps): 13 s on 16 vCPUs (AMD EPYC).", "r²SCAN single point with band energies, 4 runs (12 atoms, 250 k-points): from 8 s (bands at 45 k-points) to 23 s (bands at 1,137 k-points) on 16 vCPUs (AMD EPYC), summing to 52 s.", "r²SCAN single point with density of states (12 atoms, 5×5×5 k-mesh, 10×10×10 k-mesh for the density of states): 9 s on 16 vCPUs (AMD EPYC).", "r²SCAN+SOC single point with density of states (12 atoms, 5×5×5 k-mesh, 10×10×10 k-mesh for the density of states): 42 s on 16 vCPUs (AMD EPYC).", "r²SCAN+SOC single point with band energies (12 atoms, 5×5×5 k-mesh, bands at 16 k-points): 14 s on 16 vCPUs (AMD EPYC).", "Together these used 43 vCPU-minutes."]}}